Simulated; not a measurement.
{"formula": "Y6TeO12", "space_group": "R-3", "property": "surface energy and band edges", "of": {"face": "(0 0 0 1)", "termination": "3 O, with 3 O at 0.41 Å and 3 Y at 0.83 Å beneath it as cut"}, "method": {"name": "r²SCAN on a slab, with HSE06 for the band edges that are marked so", "program": "dft", "known_error": "In our tests on ten faces, ionisation energies were on average 0.4 eV off in HSE06 and 0.8 in r²SCAN, and up to 1.1 and 1.7 too low (MgO), and seven faces' affinities 0.3 and 0.4 eV off on average, and up to 0.9 and 1.2; the surface energy is untested."}, "notes": ["The band edges are the crystal's own, and leave out the face's states in the gap.", "The cut breaks 14.5 Y–O (2.28 to 2.38 Å) bonds per nm², for the two new faces together.", "The slab is bare and stoichiometric. A learned potential (PET-OMat) chose its cut and starting positions, from which r²SCAN relaxed it, with its middle held. A reconstruction may have been missed.", "The values leave out spin–orbit coupling.", "The remaining notes are on the crystal's structure and ground state.", "The gap in r²SCAN is typically 20 to 30% too narrow, by our tests."], "values": {"surface_energy_J_per_m2": 0.96, "ionisation_energy_eV": 6.51, "electron_affinity_eV": 2.82, "ionisation_energy_hse06_eV": 7.24, "electron_affinity_hse06_eV": 2.49, "gap_at_face_eV": 3.44, "filled_surface_states_above_valence_top_eV": 0.25, "tensile_surface_stress_averaged_over_directions_N_per_m": 2.3, "outer_atoms_move_out_from_slab_middle_A": {"O": -0.15}}, "structure": {"cell": {"a": 9.784, "c": 9.333}, "sites": [["Y", "18f", 0.0415, 0.2532, 0.6441], ["Te", "3a", 0, 0, 0], ["O", "18f", 0.0318, 0.2241, 0.4011], ["O", "18f", 0.0408, 0.185, 0.8888]], "relaxed_in": "r²SCAN", "starting_structure": "a calculated one from the Materials Project", "slab": {"atoms": 114, "thickness_A": 18.7, "surface_cell": {"a": 9.78, "b": 9.78, "gamma": 60.0}}}, "ground_state": {"method": "r²SCAN", "program": "dft", "energy_above_hull_meV_per_atom": 0, "magnetic_order": "none"}, "run_times": {"this_property": ["The learned potential PET-OMat, first guess at the structure, which DFT may not use (19 atoms): 9 s on 4 vCPUs (Intel Xeon).", "The learned potential PET-OMat, screening and relaxations of candidate slabs, 3 runs (at most 128 atoms): from 1.7 min (1 face) to 5.6 min (15 faces) on 16 vCPUs, summing to 9.2 min.", "r²SCAN relaxation in a fixed cell, 6 runs (cell with vacuum): from 27 s (76 atoms, 4 k-points, 5 steps) to 80 s (171 atoms, 3 k-points, 6 steps) on 16 vCPUs (AMD EPYC), summing to 4.2 min.", "r²SCAN single point, 9 runs (cell with vacuum): from 11 s (57 atoms, 4 k-points) to 77 s (171 atoms, 4 k-points) on 16 vCPUs (AMD EPYC), summing to 4.6 min.", "r²SCAN single point, 3 runs (19 atoms): from 16 s (52 k-points) to 18 s (72 k-points) on 4 vCPUs (AMD EPYC), summing to 51 s.", "r²SCAN single point with band energies, 3 runs (cell with vacuum): from 58 s (114 atoms, 9 k-points, bands at 6 k-points) to 3.4 min (171 atoms, 4 k-points, bands at 11 k-points) on 16 vCPUs (AMD EPYC), summing to 5.6 min.", "r²SCAN single point with band energies, 2 runs (19 atoms, bands at 1 k-point): 7 s (3×3×3 k-mesh) and 9 s (54 k-points) on 4 vCPUs (AMD EPYC).", "HSE06 single point with band energies (19 atoms, 3×3×3 k-mesh, bands at 1 k-point): 13 s on 16 vCPUs (AMD EPYC).", "HSE06 single point, 3 runs (cell with vacuum): from 56 s (57 atoms, 4 k-points) to 2.4 min (114 atoms, 2 k-points) on 16 vCPUs (AMD EPYC), summing to 4.6 min.", "Together these used 7.7 vCPU-hours.", "These runs were for 3 cuts of its faces together."]}}